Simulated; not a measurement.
{"formula": "NaLuS2", "space_group": "R-3m", "property": "point defect", "of": {"defect": "Na vacancy"}, "method": {"name": "HSE06 supercell at one k-point, with the atoms held where r²SCAN left them after a search in PBEsol, and corrected for its size", "program": "VASP 6.6.1, with our DFT code for the band gap and the permittivities, and pydefect 0.10.1 for the correction"}, "notes": ["Charges from +1 to −1 were calculated, in a supercell of 48 atoms whose images lie 10.4 Å apart. There, at one mean-value k-point, away from Γ, VASP relaxed eight defect structures with PBEsol, and then, with r²SCAN, the best at each charge that the defect held. A relaxation stops, often at its first step in the second functional, once it is predicted to gain under 4 meV more in the first or 8 meV in the second, and that gain is counted. One that runs out of steps may have up to 50 meV left. The size correction (after Kumagai and Oba) uses a static permittivity of 8.2 to 14.1 by axis.", "Only the nearest neighbours are listed, so longer bonds may be left out.", "The remaining notes are on the crystal's structure and ground state.", "The gap in r²SCAN is typically 20 to 30% too narrow, by our tests."], "caution": "Some of these results are doubtful; see the notes after them.", "values": {"host_band_gap_eV": 3.28, "stable_charges": [1, -1], "further_charges_may_be_stable": true, "transition_levels": [{"charges": "+1/-1", "above_valence_band_eV": 0.27, "below_conduction_band_eV": 3.01}]}, "structure": {"cell": {"a": 3.886, "c": 19.825}, "sites": [["Na", "3a", 0, 0, 0], ["Lu", "3b", 0, 0, 0.5], ["S", "6c", 0, 0, 0.2414]], "relaxed_in": "r²SCAN", "starting_structure": "a measured one from the Crystallography Open Database"}, "ground_state": {"method": "r²SCAN", "program": "our DFT code", "energy_above_hull_meV_per_atom": 0, "magnetic_order": "none"}, "notes_on_the_results": {"notes": ["VASP then ran HSE06 on two of the defect's structures and on the perfect cell, with the atoms held. Those are the states that were stable in r²SCAN or might become so, and the hybrid hasn't tested any other charge. The valence-band top is the perfect cell's highest level, moved by r²SCAN's step from its k-point to the true top, and the gap of 3.3 eV is HSE06's by our DFT code.", "As the Fermi level rises through the gap, the defect's charge goes from +1 to −1. (+1/−1) lies 0.27 eV above the valence-band top and 3.01 eV below the conduction-band bottom. It takes more than one electron at once (negative U), and there the charge 0 lies 0.20 eV higher by a hydrogen-like estimate.", "Counting from the valence-band top, the study from r²SCAN's energies, in the same gap, has (+1/−1) at 0.17 eV.", "At a charge of −1, its 6 nearest S (at first 2.89 Å away) move about 0.05 Å outwards. At a charge of +1, one S atom nearby moves 1.0 Å towards the site, and then has 1 S at 2.12 Å, while one other S atom moves 1.0 Å towards the site.", "The study in r²SCAN has these doubts, which the hybrid hasn't tested. With the Fermi level at the valence-band top, Lu on Na's site and a distant vacancy of Lu together cost 0.9 eV less, so there this vacancy may turn into such a pair.", "HSE06 often makes so wide a gap too narrow, by a few tenths of an eV or, in the widest, by over 2 eV, so levels may lie further from one edge or both than is given, and one just inside the true gap may be missed."], "on_the_method": {"known_error": "This sort of defect wasn't checked systematically, but donors' levels deeper than 0.1 eV were 0.3 eV from measured ones on average, and anion vacancies' 0.5 eV."}}, "run_times": {"this_property": ["Our DFT code, r²SCAN single point (4 atoms, 108 k-points): 4 s on 4 vCPUs (Intel Xeon).", "Our DFT code, HSE06 single point (4 atoms, 108 k-points): 8 s on 16 vCPUs (AMD EPYC).", "Our DFT code, r²SCAN single point with band energies (4 atoms, 256 k-points, bands at 4 k-points): 8 s on 4 vCPUs (Intel Xeon).", "Our DFT code, r²SCAN DFPT Γ-point phonons, permittivity and Born charges with their ground state (4 atoms, 108 k-points, further k-points of its own for the field's response): 42 s on 4 vCPUs (Intel Xeon).", "pydefect, finite-size charge corrections, 13 runs: 2 to 4 s each on 4 vCPUs, summing to 34 s.", "Its runs, timed or not, include those on the perfect crystal, and the semilocal search for the defect's structures."]}}